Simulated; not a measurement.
{"formula": "Sr5Sb4", "space_group": "Cmce", "property": "Mössbauer parameters", "of": {"nucleus": "121Sb"}, "method": {"name": "r²SCAN+rVV10", "program": "dft", "known_error": "In our tests its isomer shifts missed 16 measured ones by 0.5 mm/s on average, and its quadrupole couplings missed 83 measured ones of various elements, three of them Sb's, by 10% in the median."}, "notes": ["The parameters are for atoms at rest. Velocities are for the γ ray of 37.13 keV. The coupling is eQVzz, for the ground level's tabulated quadrupole moment Q of −543 mb (Stone, IAEA, INDC(NDS)-0833, 2021). A site's number counts its element's sites in the structure's order.", "The isomer shift is against InSb, from the density at the nucleus by a straight line that is fitted to the measured shifts of 16 sites. In our tests that line put InSb itself at +0.47 mm/s, and not at zero. How well it ranks similar crystals hasn't been tested.", "Spin–orbit coupling is left out, which can move the gradients at and beside Sb. In our tests it moved some heavy elements' by next to nothing, and Bi's in Bi₂Se₃ by over half.", "Where the asymmetry is near 1, the signs and Vzz's axis say little."], "caution": "The crystal's structure or ground state is in some doubt; see the notes after the results.", "structure": {"cell": {"a": 17.02, "b": 8.624, "c": 8.646}, "sites": [["Sr", "4a", 0, 0, 0], ["Sr", "16g", 0.1462, 0.1689, 0.3351], ["Sb", "8d", 0.1981, 0, 0], ["Sb", "8f", 0, 0.1181, 0.6183]], "relaxed_in": "r²SCAN+rVV10", "starting_structure": "a guess, made by putting other elements into another crystal's structure, and relaxing or resizing it with learned potentials"}, "values": {"sites": {"Sb1": {"isomer_shift_mm_per_s": 1.45, "quadrupole_coupling_mm_per_s": 0.62, "Vzz_1e21_V_per_m2": -1.42, "asymmetry": 0.86, "Vzz_axis": "along b"}, "Sb2": {"isomer_shift_mm_per_s": 0.76, "quadrupole_coupling_mm_per_s": -20.36, "Vzz_1e21_V_per_m2": 46.4, "asymmetry": 0.01, "Vzz_axis": "towards a neighbouring Sb"}}, "mean_isomer_shift_mm_per_s": 1.11}, "ground_state": {"method": "r²SCAN+rVV10", "program": "dft", "energy_above_hull_meV_per_atom": 0, "magnetic_order": "none"}, "notes_on_the_results": {"notes": ["By Löwdin's projections, Sb1's valence shell holds 1.46 s and 4.04 p electrons, of which the p orbital along the axis of Vzz holds 1.35 electrons, and the two across it 1.35 each on average; Sb2's valence shell holds 1.51 s and 3.79 p electrons, of which the p orbital along the axis of Vzz holds 0.92 electrons, and the two across it 1.43 each on average. These counts move charge from anions to cations, so they compare only between sites with like neighbours, and to about 0.03 electron. In our tests such counts followed large changes of a gradient, but not always those of about 10%. In a few test crystals an s electron was worth about −19 mm/s of shift, and a p electron +1.", "The remaining notes are on the crystal's structure and ground state.", "In r²SCAN+rVV10, a gap as narrow as this crystal's is often half the real one, or less."]}, "run_times": {"this_property": ["r²SCAN+rVV10 single point with electric field gradients (18 atoms, 72 k-points): 13 s on 16 vCPUs (AMD EPYC).", "r²SCAN+rVV10 single point (18 atoms, 72 k-points): 24 s on 16 vCPUs (AMD EPYC).", "Together these used 9.9 vCPU-minutes."]}}